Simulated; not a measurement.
{"formula": "KMnTe2", "space_group": "I-4m2", "property": "optical response and colour of a metal", "method": {"name": "r²SCAN+rVV10", "program": "dft", "known_error": "In our tests on 21 metals, its reflectance near 633 nm missed the measured one by 4 percentage points in the median, but by 19 to 28 in copper, TiN and AuAl₂, and in an earlier test by 38 in VN."}, "notes": ["The spectrum is that of independent particles, without local fields or spin–orbit coupling. The free electrons' damping isn't calculated, but taken as 0.1 eV. The transitions between bands are smeared by 0.1 eV, and their lifetimes, which would smooth peaks and dips, are left out.", "A reflectance is a flat surface's at normal incidence, and the colour is that of its mirror reflection in daylight. They and ε are means over polarisations. The film is free-standing and has that mean ε, and the sunlight is AM1.5G. The sphere is far smaller than the wavelength, and a value for a range is a mean over photon energy. The dip is the lowest clear local minimum from 390 to 750 nm, and its place is only rough.", "These are the figures of the magnetic order that is given, and can change much with that order. The plasma energy and colour can be far off if the moments are false.", "The lowest plasmon is taken as the first energy at which ε₁ rises through zero with an ε₂ under 2, or under 5 if that zero is sharp. The strongest peak of energy loss can lie far higher.", "The remaining notes are on the crystal's structure and ground state.", "r²SCAN+rVV10 can give a metal moments that are too large, or that the real one lacks, and can choose the wrong order."], "caution": "The crystal's structure or ground state is in some doubt; see the notes after the results.", "structure": {"cell": {"a": 4.232, "c": 14.614}, "sites": [["K", "2a", 0, 0, 0], ["Mn", "2c", 0, 0.5, 0.25], ["Te", "4e", 0, 0, 0.359]], "relaxed_in": "r²SCAN+rVV10", "starting_structure": "a calculated one from the Materials Project"}, "values": {"unscreened_plasma_energy_of_free_electrons_eV": 2.49, "least_unscreened_plasma_energy_over_polarisations_eV": 1.8, "polarisation_of_plasmon_and_onset": "across c", "lowest_plasmon_eV": 1.51, "interband_onset_eV": null, "width_of_clear_window_above_plasmon_eV": 0.87, "reflectance_percent": {"450 nm": 21, "550 nm": 14, "633 nm": 6, "650 nm": 5}, "permittivity_at_633_nm": {"ε1": 2.7, "ε2": 0.23}, "dip_in_reflectance": {"wavelength_nm": 670, "reflectance_percent": 4}, "interband_ε2": {"0.5 eV": 21, "0.75 eV": 8.8, "1 eV": 4.2, "1.25 eV": 3.3, "1.5 eV": 1.8, "2 eV": 0.12, "3 eV": 2.7, "5 eV": 6.3}, "colour_CIELAB": {"L*": 43, "a*": -10, "b*": -16, "C*": 19}, "sunlight_absorbed_by_an_opaque_piece_percent": 68, "daylight_through_a_10_nm_film_percent": 91, "width_of_hyperbolic_range_eV": 0.0, "absorption_of_a_small_sphere_in_water_um2_per_um3": {"400 to 700 nm": 5.3, "700 to 1350 nm": 24}, "mean_interband_ε2_from_800_to_2500_nm": 6.5}, "ground_state": {"method": "r²SCAN+rVV10", "program": "dft", "energy_above_hull_meV_per_atom": 125, "magnetic_order": "ferromagnetic"}, "notes_on_the_results": {"notes": ["The free electrons' plasma energy is 2.49 eV (2.8 across c and 1.8 along c). The plasmon is given for light polarised across c, where the crystal conducts best. With the transitions between bands, the lowest plasmon lies at 1.51 eV, where that polarisation's ε₁ rises through zero and ε₂, with the free electrons' part, is 0.77. By axis, the lowest plasmons are: 1.51 eV across c and 1.76 eV along c.", "Up to 8 eV, the mean ε₂ of the transitions between bands has local peaks of 6.7 at 4.9 eV and 6.5 at 6.2 eV. For light polarised across c, the ε₂ of the transitions between bands is already over 1 at 0.3 eV, the lowest energy that is looked at, so no onset is given. But it falls under 1 higher up. Counting only energies below 5 eV, it stays there longest from 1.36 eV, and that stretch ends at 2.38 eV. It stays under 1 from the plasmon up to 2.38 eV, which is a clear window of 0.87 eV.", "At 633 nm, depending on the polarisation, it reflects 8% across c and 3% along c, a contrast of 5 points.", "Between 0.5 and 5 eV, a small sphere of it in water absorbs with its most prominent peak at 1.23 eV, where its cross-section for each volume is 46 μm² per μm³ and ε is −2.9 + 2.0i for the polarisation that absorbs most. The sphere's plasmon needs ε₁ near −3.5 and a small ε₂.", "From 7.21 eV to 7.73 eV, ε₁ is negative for one polarisation and positive for another, and that is the widest of several such stretches. But to count as hyperbolic it has to be larger in size than ε₂ in both, and no such range is 0.05 eV wide. Within that stretch it comes nearest at 7.43 eV, where ε is −0.67 + 4.9i across c and 0.67 + 5.0i along c.", "The remaining notes are on the crystal's structure and ground state.", "The Mn ions lie on a symmetry axis and, by a rough count from the net moment, may have their d level partly filled, and no run started from a Jahn–Teller distortion that alternates from ion to ion. So r²SCAN+rVV10 could have missed a gap that needs such a distortion, or an order of the orbitals or charges."]}, "run_times": {"this_property": ["r²SCAN+rVV10 single point with independent-particle optics (4 atoms, 2,048 k-points, 41 empty bands, k·p interpolation between the k-points, spin-polarised): 4.6 min on 16 vCPUs (AMD EPYC)."]}}